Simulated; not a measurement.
{"formula": "HfTiW14", "space_group": "Cmmm", "property": "orbital make-up of the electronic states", "method": {"name": "r²SCAN, with Löwdin's projections of the states", "program": "our DFT code", "known_error": "In our tests on 61 crystals, our DFT code and VASP agreed within 0.05 eV on a centre and 1 point on a share nine times in ten, but another choice of orbitals often changes a share by 10 to 60% of itself, and typically moves a centre by 0.1 eV, or by 0.3 for an early metal's d and 0.7 for a metal's p."}, "notes": ["Our DFT code projects the states on free atoms' orbitals, made orthogonal by Löwdin's method, and our own script averages over energy, so counts and shares are approximate.", "A shell's centre is the mean energy of the middle 80% of its filled states, over all its element's atoms, and its marks are the means around their 10% and 90% points. Its count includes its share of the bonds, so a formally empty shell has one too.", "Energies are from the Fermi level, and states are counted down to −17 eV. A shell may have gaps between its marks, so its centre is a mean and needn't be a level. Weight in a distant band can pull a mark far out, and the centre too.", "Densities of states are of both spins, and are converged to about 5%, except beside narrow peaks and in dips. Those at the Fermi level are averaged over about 0.1 eV, so beside a steep edge they take in its tail.", "The rest of the states lies in shells that aren't named, such as most elements' outer s, or in no orbital, as between the atoms. Most metals' empty p shells aren't projected on, so their neighbours' counts and shares take in part of that weight.", "These states are calculated without spin–orbit coupling, which would split Hf 5d and W 5d."], "structure": {"cell": {"a": 6.354, "b": 9.017, "c": 8.999}, "sites": [["Hf", "2a", 0, 0, 0], ["Ti", "2b", 0.5, 0, 0], ["W", "2c", 0.5, 0, 0.5], ["W", "2d", 0, 0, 0.5], ["W", "4e", 0.25, 0.25, 0], ["W", "4f", 0.25, 0.25, 0.5], ["W", "8n", 0, 0.2507, 0.25], ["W", "8o", 0.2521, 0, 0.2565]], "relaxed_in": "r²SCAN", "starting_structure": "a calculated one from the Alexandria database"}, "values": {"filled_shells": {"Hf 5d": {"electrons_per_atom": 3.3, "centre_eV": -2.25, "lower_mark_eV": -4.7, "upper_mark_eV": -0.6}, "Ti 3d": {"electrons_per_atom": 2.9, "centre_eV": -1.6, "lower_mark_eV": -4.0, "upper_mark_eV": -0.4}, "W 5d": {"electrons_per_atom": 4.9, "centre_eV": -2.74, "lower_mark_eV": -5.0, "upper_mark_eV": -0.9}}, "states_at_the_fermi_level_per_eV_per_atom": 0.38, "mean_states_per_eV_per_atom_in_ranges_from_the_fermi_level": {"−1.5 to 0 eV": 0.86, "−0.3 to 0 eV": 0.45, "0 to 0.3 eV": 0.36, "0 to 1.5 eV": 0.49}, "shares_at_the_fermi_level_percent": {"W 5d": 66, "Ti 3d": 7, "Hf 5d": 5, "the rest": 23}, "states_at_the_fermi_level_per_eV_per_atom_of_its_element": {"Hf 5d": 0.28, "Ti 3d": 0.41, "W 5d": 0.28}}, "ground_state": {"method": "r²SCAN", "program": "our DFT code", "energy_above_hull_meV_per_atom": 61, "magnetic_order": "none"}, "notes_on_the_results": {"notes": ["Within 1.5 eV of the Fermi level the density of states, per eV and atom and averaged over about 0.1 eV, is highest (1.49) at the lower end of that range. Within 1.5 eV of the Fermi level it is lowest (0.34) at +0.05 eV."]}, "run_times": {"this_property": ["Our DFT code, r²SCAN single point with density of states (16 atoms, 196 k-points, 1,352-point k-mesh for the density of states): 84 s on 16 vCPUs (Intel Xeon)."]}}